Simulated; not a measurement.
{"formula": "ZnMnO2", "space_group": "I-42d", "property": "effective masses", "method": {"name": "r²SCAN+U without spin–orbit coupling or phonons, as the bare bands' conductivity masses, averaged over each edge's carriers at 300 K", "program": "The DFT code and BoltzTraP2 26.3.1"}, "notes": ["A carrier's mass is the harmonic mean over directions.", "The distance to the next band is the least at one k-point, among the states within 0.1 eV of the edge.", "The moments are held in their order, which a real crystal may have lost at 300 K. Another order, even of nearly the same energy, can halve or double a heavy mass.", "These masses can depend strongly on the U, and with the same U two codes differed by a quarter in one of our tests. Real carriers in such a crystal may hop as small polarons, which are left out.", "Coordinates of k are in the reciprocal axes of the conventional cell.", "The remaining notes are on the crystal's structure and ground state.", "In our tests on oxides of divalent Mn or Ni, the gap in r²SCAN with a U was mostly too narrow, by up to 1.8 eV.", "r²SCAN+U can choose the wrong magnetic order, or give one to a crystal that really has none."], "caution": "Some of these results are doubtful; see the notes after them.", "structure": {"cell": {"a": 4.67, "c": 9.179}, "sites": [["Zn", "4a", 0, 0, 0], ["Mn", "4b", 0, 0, 0.5], ["O", "8d", 0.2356, 0.25, 0.125]], "relaxed_in": "r²SCAN+U (U = 1.7 eV on Mn)", "starting_structure": "a calculated one from the Open Quantum Materials Database"}, "values": {"electron_mass_mₑ": 0.28, "electron_masses_by_direction_mₑ": {"in the ab plane": 0.28, "along c": 0.29}, "electron_density_of_states_mass_mₑ": 0.28, "effective_density_of_conduction_states_at_300_K_per_cm3": 3.6e+18, "conduction_bottom_at": "Γ", "distance_to_the_next_conduction_band_of_its_spin_eV": 3.51, "hole_mass_mₑ": 4.5, "hole_masses_by_direction_mₑ": {"in the ab plane": 3.4, "along c": 12}, "hole_density_of_states_mass_mₑ": 12, "effective_density_of_valence_states_at_300_K_per_cm3": 1e+21, "valence_top_at": "Γ", "distance_to_the_next_valence_band_of_its_spin_eV": 0.0}, "ground_state": {"method": "r²SCAN+U", "program": "dft", "energy_above_hull_meV_per_atom": 15, "magnetic_order": "antiferromagnetic"}, "notes_on_the_results": {"notes": ["Two bands of one spin meet at the valence top.", "HSE06 puts the valence top at zone-boundary point k = (0.5, 0.5, 0.5), so the holes' masses may differ from these.", "The gap of these bands, 1.17 eV, is well under HSE06's, 2.14, so a light band's mass is probably too light."], "on_the_method": {"known_error": "We have no test on magnets or on bands as narrow as its holes', whose masses depend strongly on the functional and the U, and whose real carriers often hop as small polarons."}}, "run_times": {"this_property": ["r²SCAN+U single point with band energies, 5 runs (8 atoms, 400 k-points, spin-polarised): from 9 s (bands at 92 k-points) to 18 s (bands at 320 k-points) on 16 vCPUs (AMD EPYC), summing to 77 s.", "r²SCAN+U single point with band energies (8 atoms, 400 k-points, bands at 1 k-point, spin-polarised): 17 s on 4 vCPUs (AMD EPYC).", "BoltzTraP2, band interpolation and Boltzmann transport (8 atoms, 8 bands, 612 irreducible k-points): 11 s on 4 vCPUs (Intel Xeon).", "Together these used 22 vCPU-minutes."]}}